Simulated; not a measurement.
{"formula": "AgAsSe2", "space_group": "R-3m", "property": "relaxed structure and ground state", "method": {"name": "LDA", "program": "dft", "in_general": "The crystal is relaxed with density functional theory in a plane-wave PAW code, using LDA, the local density approximation, with spin. DFT starts from a learned potential's guess (PET-MAD or PET-OMat) where that lies near the starting structure, and from the starting structure too where the guess goes far. A few collinear magnetic orders are tried wherever a moment survives, and the relaxation keeps the starting symmetry unless such an order lowers it. All this is at 0 K, for perfectly ordered crystals, without zero-point energy, spin–orbit coupling, a Hubbard U or long-range dispersion forces.", "caveats": ["Its PAW files were made for PBE, and in tests two programs' LDA formation energies typically differed by 0.01 eV per atom, and by 0.02 in oxides."]}, "structure": {"cell": {"a": 3.84, "c": 18.763}, "sites": [["Ag", "3a", 0, 0, 0], ["As", "3b", 0, 0, 0.5], ["Se", "6c", 0, 0, 0.2485]], "relaxed_in": "LDA", "starting_structure": "a measured one from the Crystallography Open Database", "before_relaxation": {"space_group": "R-3m", "cell": {"a": 3.915, "c": 20.376}, "sites": [["Ag", "3a", 0, 0, 0], ["As", "3b", 0, 0, 0.5], ["Se", "6c", 0, 0, 0.24]]}}, "values": {"volume_Å3_per_atom": 19.97, "density_g_per_cm3": 7.08, "formation_energy_eV_per_atom": -0.084, "band_gap_eV": 0.0, "magnetic_order": "none"}, "measured": ["Measured at an unlisted temperature: a = 3.915 Å and c = 20.376 Å (Izvestiya Vysshikh Uchebnykh Zavedenii, Khimiya i Khimicheskaya Tekhnologiya 28, 7, 1985; COD 1509200). The relaxed volume is 11.4% smaller. In the measured cell, the relaxed fractional coordinates put every atom within 0.18 Å of its measured place. One Ag atom's 6 nearest Se in the measured crystal lie at a mean of 2.95 Å, and in the relaxed one the same atoms lie at a mean of 2.73 Å. Either the calculation or the measurement may be at fault, since published coordinates are often much less sure than the cell."], "notes_on_the_results": {"notes": ["Relaxed AgAsSe₂: space group R-3m, 4 atoms in the primitive cell, 19.97 Å³ per atom, 7.08 g/cm³", "Neighbours: Ag has 6 Se at 2.73 Å [AgSe₆ octahedron]. As has 6 Se at 2.70 Å [AsSe₆ octahedron]. Se has 3 As at 2.70 Å and 3 Ag at 2.73 Å. The shortest Ag–Ag distance is 3.84 Å.", "Formation energy: −0.084 eV per atom, from fcc Ag (space group Fm-3m), grey As (space group R-3m) and trigonal Se (space group P3_121).", "Magnetism: no moments. No lower state came from starting with parallel spins.", "Band gap (LDA): none, as the valence and conduction bands overlap, by at least 0.37 eV. The density of states at the Fermi level, averaged over about 0.1 eV, is 0.20 per eV per atom."]}, "run_times": {"this_calculation": ["LDA single point, 4 runs (4 atoms): from 3 s (500 k-points, light settings) to 9 s (500 k-points, spin-polarised, light settings) on 4 vCPUs, summing to 19 s.", "LDA relaxation (4 atoms, 500 k-points, 5 steps): 16 s on 4 vCPUs (Intel Xeon).", "LDA relaxation (4 atoms, 2,916 k-points, 4 steps): 9 s on 16 vCPUs (AMD EPYC).", "LDA single point with band energies, 3 runs (4 atoms, 500 k-points): from 4 s (bands at 22 k-points) to 23 s (bands at 970 k-points) on 4 vCPUs (Intel Xeon), summing to 40 s.", "Together these used 7.4 vCPU-minutes."]}}